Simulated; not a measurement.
{"formula": "PmPdSb", "space_group": "F-43m", "property": "relaxed structure and formation energy", "method": {"name": "r²SCAN+rVV10", "program": "our DFT code"}, "notes": ["A learned potential took the relaxation's first steps, and DFT finished it. No distortion of lower symmetry was looked for, except any that an order of spins or orbitals brings, so the crystal may be unstable against one.", "The values with spin–orbit coupling rest on a further run, with no atom moved. All the others leave it out.", "The hull is built from a list of measured and predicted phases of these elements, in the same method. Most of those were relaxed by a learned potential and then loosely by DFT, which in a few left the potential's cell as it was.", "The density takes Pm's mass number as 145.", "The formation energy is relative to double hcp Pm, fcc Pd (ferromagnetic in r²SCAN+rVV10, unlike the real metal; the moments lower that metal by about 10 meV per Pd atom) and rhombohedral Sb.", "Pm is calculated as trivalent, with its 4f electrons held in the core, so their moment and levels are left out. Its PAW file is pslibrary's, regenerated with an added f projector that was set by agreement with VASP.", "Holding 4f in the core leaves false steps in formation energy from one lanthanide to the next. The energy above the hull mostly cancels these steps. A frozen 4f shell overstates the lanthanides' contraction. In our r²SCAN tests against measured cells, insulators' volumes were typically 2% too large with Pr or Nd and 1 to 2% too small with Dy to Tm, against 0.5% too large with Y, La or Lu.", "Promethium has no stable isotope, so this crystal is radioactive.", "Without spin–orbit coupling, a narrow gap in r²SCAN+rVV10 of a compound of Sb, Te, Hg or Tl can be too wide as well as too narrow.", "Its values with spin–orbit coupling are our DFT code's without it, plus the changes that VASP finds in r²SCAN, since our DFT code can't add it with our PAW files that hold 4f electrons in the core."], "caution": "Some of these results are doubtful; see the notes after them.", "values": {"formation_energy_eV_per_atom": -1.239, "energy_above_hull_meV_per_atom": 0, "band_gap_eV": 0.31, "gap_is_direct": false, "least_direct_gap_eV": 1.18, "density_g_per_cm3": 8.41, "volume_Å3_per_atom": 24.55, "magnetic_order_without_4f_moments": "none", "formation_energy_with_spin_orbit_eV_per_atom": -1.233, "band_gap_with_spin_orbit_eV": 0.24, "least_direct_gap_with_spin_orbit_eV": 1.01, "dimensions_of_bonding": 3, "is_polar": false, "nearest_neighbours_Å": {"Pd–Sb": 2.88, "Pm–Pd": 2.88}, "neighbours": {"Pm": "4 Pd at 2.88 Å and 6 Sb at 3.33 Å", "Pd": "4 Pm at 2.88 Å and 4 Sb at 2.88 Å", "Sb": "4 Pd at 2.88 Å and 6 Pm at 3.33 Å"}, "lowest_mixture_of_other_formulas": [{"formula": "PmSb", "space_group": "Fm-3m", "share_of_atoms": 0.389, "formation_energy_eV_per_atom": -1.445, "structure_is_by_analogy": true}, {"formula": "Pm3Pd6Sb5", "space_group": "Pmmn", "share_of_atoms": 0.389, "formation_energy_eV_per_atom": -0.959, "structure_is_by_analogy": true}, {"formula": "PmPd3", "space_group": "Pm-3m", "share_of_atoms": 0.222, "formation_energy_eV_per_atom": -0.844, "structure_is_from": "the Materials Project"}], "energy_above_that_mixture_meV_per_atom": -116}, "structure": {"cell": {"a": 6.654}, "sites": [["Pm", "4a", 0, 0, 0], ["Pd", "4c", 0.25, 0.25, 0.25], ["Sb", "4b", 0.5, 0.5, 0.5]], "relaxed_in": "r²SCAN+rVV10", "before_relaxation": {"source": "a calculated one from the Open Quantum Materials Database", "space_group": "F-43m", "cell": {"a": 6.706}, "sites": [["Pm", "4a", 0, 0, 0], ["Pd", "4c", 0.25, 0.25, 0.25], ["Sb", "4b", 0.5, 0.5, 0.5]]}}, "notes_on_the_results": {"notes": ["With a gap as narrow as this crystal's, r²SCAN+rVV10 can put the wrong valley lowest, as it does in Ge.", "Learned potentials relaxed some other structures of this formula and put them higher, and DFT didn't calculate them, so one may still be lower. The nearest are in space groups P6_3mc and P6_3/mmc, and are estimated to lie about 25 and 50 meV per atom higher.", "The relaxed crystal is itself among the listed phases, one built by analogy with a form of YPdSb.", "No moments survive from a start with parallel spins.", "The band gap is indirect, from Γ to X. The least direct gap lies at a point near k = (0.11, 0.03, 0). Here k is in the reciprocal axes of the conventional cell.", "In VASP's r²SCAN, the gap with spin–orbit coupling is 0.26 eV, against 0.33 eV without it."], "on_the_method": {"known_error": "On compounds with a large volume per atom in our tests, it missed measured formation enthalpies by 0.06 eV per atom and volumes by 1.7% on average. Its competing phases and elements may have used any of our builds. Put on one zero, their energies agreed within 0.13 meV per atom in nine of ten, but about one magnetic run in fifty ended in another state."}}, "run_times": {"relaxation_and_ground_state": ["The learned potential PET-OMat, first guess at the structure, which DFT may not use (3 atoms): 12 s on 4 vCPUs (AMD EPYC).", "Our DFT code, r²SCAN+rVV10 single point, 4 runs (3 atoms): from 6 s (6×6×6 k-mesh, light settings) to 9 s (8×8×8 k-mesh) on 4 vCPUs (Intel Xeon), summing to 31 s.", "Our DFT code, r²SCAN+rVV10 relaxation (3 atoms, 6×6×6 k-mesh, 4 steps): 11 s on 4 vCPUs (Intel Xeon).", "Our DFT code, r²SCAN+rVV10 single point with band energies, 6 runs (3 atoms, 7×7×7 k-mesh): from 8 s (bands at 5 k-points) to 11 s (bands at 15 k-points) on 4 vCPUs (Intel Xeon), summing to 55 s."]}}